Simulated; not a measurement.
{"formula": "Cs2KCo(CN)6", "space_group": "P2_1/c", "property": "electronic permittivity and Born charges", "method": {"name": "HSE06 perturbation theory, with the ions held, on the structure from r²SCAN", "program": "dft", "known_error": "In our tests of HSE06 on 19 crystals without moments, the electronic permittivity was typically 2% from the measured one, and at worst 35% too low."}, "notes": ["The indices and the reflectance, at normal incidence, hold well below the gap and above the vibrations, and the polarisability is by Clausius and Mossotti's relation. A single permittivity is a mean over directions, and the single index and the reflectance follow from the mean electronic permittivity. The principal indices are listed lowest first, and the birefringence is their spread.", "Tensors have x along a and y in the plane of a and b, and a Born tensor is that of the atom at its site's listed position, with a row for each direction of the field. An element's sites are numbered in the structure's order.", "The structure's stability wasn't tested in HSE06.", "The remaining notes are on the crystal's structure and ground state.", "The gap in r²SCAN is typically 20 to 30% too narrow, by our tests.", "r²SCAN puts the magnetic metals Cr, Fe and Co too low in energy beside many of their compounds, so this crystal's energy above the hull may be too high."], "values": {"electronic_permittivity": 2.3, "refractive_index": 1.52, "principal_refractive_indices": [1.512, 1.517, 1.524], "birefringence": 0.012, "reflectance_below_the_gap": 0.042, "electronic_polarisability_Å3_per_formula_unit": 24.8, "electronic_permittivity_tensor": [[2.31, 0, 0.02], [0, 2.3, 0], [0.02, 0, 2.3]], "born_charges_e": [{"site": "Cs", "mean": 1.25, "tensor": [[1.27, 0.05, 0.06], [0.07, 1.27, 0.04], [-0.03, 0.1, 1.22]]}, {"site": "K", "mean": 1.31, "tensor": [[1.27, 0.1, -0.12], [-0.07, 1.34, 0.04], [0.12, 0.06, 1.31]]}, {"site": "Co", "mean": -0.57, "tensor": [[-0.57, -0.01, 0.01], [-0.02, -0.57, 0.04], [-0.03, 0, -0.58]]}, {"site": "C1", "mean": 0.35, "tensor": [[0.53, -0.24, 0.1], [-0.22, 0.32, -0.06], [0.12, -0.07, 0.2]]}, {"site": "C2", "mean": 0.37, "tensor": [[0.35, -0.26, 0.06], [-0.24, 0.55, -0.11], [0.07, -0.14, 0.22]]}, {"site": "C3", "mean": 0.37, "tensor": [[0.23, 0.04, -0.15], [0.05, 0.19, -0.1], [-0.14, -0.06, 0.69]]}, {"site": "N1", "mean": -0.89, "tensor": [[-1.11, 0.31, -0.09], [0.29, -0.87, 0.06], [-0.13, 0.06, -0.69]]}, {"site": "N2", "mean": -0.92, "tensor": [[-0.87, -0.31, -0.11], [-0.3, -1.19, -0.21], [-0.11, -0.19, -0.7]]}, {"site": "N3", "mean": -0.91, "tensor": [[-0.75, 0.03, 0.19], [0.05, -0.66, 0.13], [0.18, 0.1, -1.31]]}]}, "structure": {"cell": {"a": 7.655, "b": 8.116, "c": 13.365, "beta": 124.32}, "sites": [["Cs", "4e", 0.2251, 0.0698, 0.7482], ["K", "2a", 0, 0, 0], ["Co", "2d", 0.5, 0, 0.5], ["C", "4e", 0.2693, 0.1263, 0.4686], ["C", "4e", 0.3362, 0.6918, 0.9597], ["C", "4e", 0.4099, 0.0225, 0.3382], ["N", "4e", 0.1236, 0.2035, 0.4469], ["N", "4e", 0.2325, 0.6903, 0.4335], ["N", "4e", 0.355, 0.0398, 0.2381]], "relaxed_in": "r²SCAN", "starting_structure": "a calculated one from the Materials Project"}, "ground_state": {"method": "r²SCAN", "program": "dft", "energy_above_hull_meV_per_atom": 25, "magnetic_order": "none"}, "run_times": {"this_property": ["HSE06 single point (32 atoms, 4 k-points): 32 s on 16 vCPUs (Intel Xeon).", "HSE06 DFPT permittivity and Born charges with their ground state (32 atoms, 4 k-points, further k-points of its own for the field's response): 3.2 min on 16 vCPUs (Intel Xeon).", "Together these used 59 vCPU-minutes."]}}